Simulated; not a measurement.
{"material": "A free film of rhombohedral (R3) HfO2 with (111) faces, 5 layers of cations thick, with its lattice free, bare", "series": ["A free film of rhombohedral (R3) HfO2 with (111) faces, 5 layers of cations thick, bare. What changes is the strain.", "A free film of HfO2 with faces that come from the fluorite cube's {111}, 5 layers of cations thick, with its lattice free, bare. What changes is the phase and its face."], "method": "Plane-wave PAW DFT in VASP 6.6.1, with static nuclei and a 600 eV cutoff, on a neutral periodic film of Hf20O40 with 14 Å of vacuum and a dipole correction. It was cut from the crystal's r²SCAN+rVV10 structure (indexed on a cell of 5.103, 5.103 and 5.103 Å at 88.7°, 88.7° and 88.7°), with a face of 7.132 × 7.132 Å at 60.0°. Energies are on a 1×2 k-mesh that is shifted off Γ. Levels are on a 2×2 one with Γ, which can miss a band's edge, and so are HSE06's energies, as differences from r²SCAN+rVV10's. One-shot HSE06 is HSE06's energy and levels on r²SCAN+rVV10's orbitals, without self-consistency. There is no vibrational energy, substrate or electrode. It began as the film that was found at that lattice with the help of the learned potential PET-MAD, whose search is in its own record, and r²SCAN+rVV10 then relaxed its atoms and its face's cell, with steps from PET-MAD. Areas are those before that, and its bonds are compared with the crystal's with that strain undone. Every atom was free, with no symmetry. The other functionals' values are single points on that structure and on its crystal's. Quantum ESPRESSO's are from its version 7.5, on PseudoDojo's norm-conserving files at 90 Ry. By our own marks, a film keeps its phase if at most a twentieth of its middle layers' bonds break, as few are new, and as vectors they lie within 0.25 Å of the crystal's on average. A bond that moves by over 1.2 Å counts as broken.", "known_errors": ["r²SCAN+rVV10's bare surface energies, as means over Wulff shapes, against 17 measured on oxides, nearly all by calorimetry on powders: 28% off on average (our mark is 25%), and 7 are too large in size; the changes between them are 79% off (mark 50%), and 37 of 49 go the right way. This missed our marks. The measurements disagree too: monoclinic ZrO2 has 3.45 J/m² by its heat of solution (Radha et al., 2009), and 1.93 by that of adsorbing water (Drazin and Castro, 2015).", "r²SCAN+rVV10's shifts of the outer atoms, against 18 from diffraction on TiO2, Al2O3, MgO and ZnO: 64% off on average (our mark is 40%), and 12 are too large in size; 16 of 18 have the right sign. This missed our marks.", "The crystals' ionisation energies in HSE06, one-shot or self-consistent, against 9 from photoemission on oxides and GaN: 7% off on average (our mark is 10%), and 3 are too large in size; the changes between them are 71% off (mark 50%), and 24 of 27 go the right way. This missed our marks.", "A search with twice the effort, from another seed, found a lower form, by over 0.02 J/m², in 0 of 40 bare films that keep their phase. The largest gain was 0.00 J/m², or 0% of their mean surface energy.", "The records give the forms so found, but a film with no such start may have missed as much.", "In PBEsol, Quantum ESPRESSO's energies for each area differ from VASP's by 1.1% on average, in 82 of our bare films.", "On average over the 348 of our bare HfO2 films that had both, one-shot HSE06 differs from self-consistent HSE06 by 0.3% in the energy for each area, +0.05 eV (+0.6%) in the ionisation energy and +0.13 eV (+2.5%) in the gap.", "Another code, our DFT code, with its own PAW files, puts the polar, antipolar and tetragonal crystals' r²SCAN+rVV10 energies over the monoclinic's within 2.1 meV per cation of VASP's, and within 3.5%."], "doubts": ["Some of these results are doubtful; see the notes after them."], "thickness_at_the_crystal's_density_nm": 1.51, "r²SCAN+rVV10_phase": "Of the 53 bonds that its middle has as cut, it has broken 2, and it has made 2 new. As vectors they lie 0.39 Å from the crystal's. The coordination there is 6.6. So it has left its phase, as it was cut. Of the compound's crystals that we calculated, each turned and strained to fit, the nearest to its middle is polar orthorhombic (Pca2₁), with the atoms a root-mean-square 0.07 Å off, and the next is rhombohedral (R3), at 0.26 Å.", "energies": {"about": "The film's energy over that of its crystal, for the area of its two faces, so it's their mean.", "excess_energy_J_per_m2": {"r²SCAN+rVV10": 1.236, "r²SCAN": 0.993, "PBEsol": 0.935, "LDA": 1.134, "one-shot HSE06": 0.851, "PBEsol in Quantum ESPRESSO": 0.918, "spread_as_percent_of_the_main_value": 31}, "the_compound's_usual_phase": "monoclinic (P2₁/c)", "the_film's_energy_over_that_phase's_crystal_meV_per_cation": {"r²SCAN+rVV10": 528.9, "r²SCAN": 476.7, "PBEsol": 449.6, "LDA": 494.7, "one-shot HSE06": 444.9}, "its_own_crystal's_part_of_that_meV_per_cation": {"r²SCAN+rVV10": 189.1, "r²SCAN": 203.7, "PBEsol": 192.5, "LDA": 182.9, "one-shot HSE06": 211.0}}, "r²SCAN+rVV10_stress": {"principal_strains_percent": [1.03, -1.35], "energy_gained_by_freeing_the_lattice_meV_per_cation": 5.9}, "r²SCAN+rVV10_polarisation": {"the_crystal's_bound_charge_by_formal_charges": "1.14 e on each face of the cell (41 μC/cm²), positive on the top"}, "levels_eV": {"the_top's_vacuum_over_the_bottom's": {"r²SCAN+rVV10": -2.41, "r²SCAN": -2.41, "PBEsol": -2.18, "LDA": -2.18}, "about_the_edges": "Against the vacuum beside each face. The film's own edges are its last filled and first empty levels, wherever in the film they lie.", "the_film's_own_edges": {"r²SCAN+rVV10": {"top": {"ionisation_energy": 4.96, "electron_affinity": 2.13}, "bottom": {"ionisation_energy": 7.37, "electron_affinity": 4.53}, "gap": 2.84}, "one-shot HSE06": {"top": {"ionisation_energy": 5.71, "electron_affinity": 1.7}, "bottom": {"ionisation_energy": 8.11, "electron_affinity": 4.11}, "gap": 4.0}}}, "r²SCAN+rVV10_structure": {"about": "Coordinations are Hoppe's effective ones, with their weighted bond lengths. An anion's charge is Bader's, with its hydrogens'. A face's anions are those down to 1.2 Å under its outer layer of cations.", "space_group_within_0.05_A": "P1", "its_cut_leaves_two_like_faces": false, "the_crystal": {"coordination": 6.8, "bond_A": 2.134, "bader_charge_e": 2.67, "anions": ["4 O on 3 cations at 2.08 Å, -1.32 e", "4 O on 4 cations at 2.19 Å, -1.35 e"]}, "layers_of_cations_from_the_top": {"coordination": [5.7, 6.7, 6.6, 6.7, 5.7], "bond_A": [2.104, 2.115, 2.115, 2.116, 2.098], "bader_charge_e": [2.63, 2.66, 2.66, 2.66, 2.64]}, "spacings_between_them_A": [2.98, 2.992, 2.993, 2.98], "their_changes_from_the_crystal's_percent": [-1.1, -0.7, -0.7, -1.1], "each_face's_anions_and_any_foreign_ones_inside": {"top": ["1 O on 2 cations at 2.01 Å, -1.29 e", "5 O on 3 cations at 2.15 Å, -1.34 e", "2 O on 4 cations at 2.16 Å, -1.34 e"], "bottom": ["2 O on 2 cations at 1.98 Å, -1.25 e", "4 O on 3 cations at 2.12 Å, -1.33 e", "2 O on 4 cations at 2.18 Å, -1.33 e"]}, "cell_A": [[7.036, 0.004, 0.0], [3.522, 6.242, 0.0], [0.0, 0.0, 28.1]], "fractional_positions": {"O": "0.0178 0.6092 0.7505; 0.4957 0.5149 0.7471; 0.4668 0.0112 0.7425; 0.9952 0.0122 0.7286; 0.6735 0.6562 0.6904; 0.6107 0.1942 0.6864; 0.0929 0.3018 0.6851; 0.2526 0.6235 0.6733; 0.3488 0.9289 0.6465; 0.8352 0.8387 0.6434; 0.7899 0.3364 0.6327; 0.3395 0.3149 0.6085; 0.0146 0.9740 0.5855; 0.9489 0.5183 0.5828; 0.4356 0.6260 0.5779; 0.6000 0.9295 0.5681; 0.6946 0.2469 0.5397; 0.1754 0.1573 0.5367; 0.1358 0.6508 0.5260; 0.6854 0.6292 0.5020; 0.3616 0.2871 0.4792; 0.2951 0.8341 0.4767; 0.7807 0.9388 0.4723; 0.9445 0.2458 0.4611; 0.0435 0.5581 0.4330; 0.5175 0.4719 0.4297; 0.4788 0.9691 0.4200; 0.0309 0.9451 0.3962; 0.7069 0.6054 0.3734; 0.6407 0.1473 0.3695; 0.1280 0.2503 0.3651; 0.2896 0.5588 0.3547; 0.3851 0.8734 0.3258; 0.8724 0.7865 0.3256; 0.8222 0.2885 0.3131; 0.3822 0.2564 0.2898; 0.0453 0.9425 0.2651; 0.0014 0.4673 0.2637; 0.4742 0.5588 0.2576; 0.6409 0.8823 0.2495", "Hf": "0.2929 0.3833 0.7196; 0.7872 0.8663 0.7156; 0.3353 0.8263 0.7139; 0.7903 0.3344 0.7067; 0.6427 0.6852 0.6134; 0.1229 0.1943 0.6095; 0.6667 0.1385 0.6060; 0.1457 0.6507 0.6028; 0.9883 0.0012 0.5071; 0.4658 0.5100 0.5025; 0.0122 0.4553 0.4993; 0.4897 0.9651 0.4969; 0.3358 0.3134 0.4013; 0.8121 0.8229 0.3972; 0.3587 0.7727 0.3918; 0.8315 0.2843 0.3896; 0.1502 0.1546 0.2929; 0.7159 0.0668 0.2891; 0.6769 0.6385 0.2886; 0.1976 0.5988 0.2849"}}, "notes_on_the_results": {"doubts": ["This film has left the phase that it was cut from, so its values are those of what it became, and its energy for each area isn't that phase's surface energy. ", "It had left that phase before its lattice was freed."]}, "run_times": ["a search of the faces with the learned potential PET-MAD, 2 runs (60 atoms): 527 to 667 s each on 16 vCPUs (AMD EPYC, Intel Xeon).", "a film's PBEsol single point in Quantum ESPRESSO (60 atoms): 829 s on 16 vCPUs (AMD EPYC).", "a crystal's PBEsol single point in Quantum ESPRESSO (12 atoms): 60 s on 8 vCPUs (AMD EPYC)."]}